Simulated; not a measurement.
{"material": "amorphous Al₅₁Ba₂₇Si₁₆Hf₆ oxynitride with 36% N", "family": "amorphous high-κ oxides", "design": {"base": "Al", "second": "Ba", "second_percent": 27, "third": "Hf", "third_percent": 6, "fourth": "Si", "fourth_percent": 16, "nitrogen": 36}, "nominal_atomic_percent": {"Al": 22.67, "Ba": 12.0, "Hf": 2.67, "N": 20.0, "O": 35.56, "Si": 7.11}, "method": "One cell of this glass, which learned potentials quenched from the melt and DFT then relaxed. One cell's values scatter about the glass's. Springs kept the hot anions from pairing. So fast a quench leaves more disorder than a real glass has, and the composition may really crystallise or unmix. VASP then calculated the cells in r²SCAN+rVV10 at one k-point, without spin. A cell counts as relaxed if no force is over 0.15 eV/Å. A learned potential proposes how the ions follow a strain or a field, and directions in which it slides are pinned. That can leave one cell's modulus a fifth too high. The moduli are Voigt's averages, an upper bound. Neighbours are counted within 1.32 times the cation's usual distance to its three nearest anions, and their means are over the cations. The mean bond length averages each kind of bond's median. The formation energy is from the elements' crystals and molecules, whose runs had their own cutoff and k-meshes, with no correction. The electrons' responses are plain r²SCAN's. The spectrum is of independent electrons on a finer mesh, with the empty bands raised by HSE06's shift. Tauc's line is fitted where α is 30,000 to 200,000 per cm, and no gap is given where it ends well below the cells' lowest transitions. The index is at 633 nm, from ε∞ in a finite field, with that spectrum's dispersion.", "check_against_measurements": {"summary": "Against measurements on dense films and bulk glasses of oxides and oxynitrides, this method's mean error, and its root-mean-square error in a change, were: density 1% low and 5% (45 cases); Young's modulus 18% low and 21% (29 cases); index 1% high and 3% (34 cases); dielectric constant κ 3% low and 37% (76 cases); Tauc gap 13% low and 23% (31 cases, and 1 with no value). Over amorphous materials of all sorts, they were 1% high and 2% for 50 bond lengths, and 1% high and 13% for 53 coordination numbers. No formation energy or thermal conductivity was compared.", "properties": {"density": {"bar": "met", "least_change_taken_as_resolved": "12%"}, "Young's modulus": {"bar": "missed, with an error in a change of 21% (23% among films), against a bar of 11% and 64% for predicting no change", "least_change_taken_as_resolved": "26%"}, "refractive index": {"bar": "missed, with an error in a change of 4.1% among films, against a bar of 3.5% and 19% for predicting no change", "least_change_taken_as_resolved": "7%"}, "dielectric constant κ": {"bar": "missed, with an error in a change of 37% (45% among films), against a bar of 15% and 90% for predicting no change", "least_change_taken_as_resolved": "57%"}, "Tauc gap": {"bar": "missed, with an error in a change of 23%, against a bar of 9% and 39% for predicting no change", "least_change_taken_as_resolved": "26%"}, "mean bond length": {"bar": "missed, with an error in a change of 2.7% among films, against a bar of 2% and 22% for predicting no change", "least_change_taken_as_resolved": "4%"}, "mean coordination number": {"bar": "missed, with an error in a change of 13% (15% among films), against a bar of 10% and 69% for predicting no change", "least_change_taken_as_resolved": "17%"}}}, "atoms_in_the_cell": {"Al": 22, "Ba": 12, "Hf": 3, "N": 20, "O": 35, "Si": 7}, "density_g_per_cm3": 4.259, "youngs_modulus_gpa": 83.429, "mean_coordination": 4.818, "mean_bond_length_angstrom": 2.195, "formation_energy_ev_per_atom": -2.502, "static_dielectric_constant": 10.481, "refractive_index": 1.855, "tauc_gap_ev": 4.178, "bulk_modulus_gpa": 68.86, "shear_modulus_gpa": 32.136, "electronic_dielectric_constant": 3.336, "hse06_gap_between_levels_at_gamma_ev": 3.695, "failures": [], "structure_from_the_learned_potential": {"cubic_cell_side_angstrom": 11.432, "positions_angstrom": {"Al": [[1.785, 2.241, 4.218], [0.615, 7.978, 4.337], [6.816, 0.243, 5.058], [10.506, 5.628, 6.601], [3.914, 8.727, 0.635], [3.109, 4.721, 9.026], [8.558, 9.777, 4.935], [5.527, 4.767, 3.617], [1.252, 3.749, 6.707], [5.724, 2.34, 4.218], [9.727, 7.925, 11.319], [2.609, 8.402, 9.537], [3.294, 6.739, 3.09], [2.606, 1.918, 8.665], [11.305, 5.488, 10.426], [5.039, 6.926, 9.761], [10.942, 9.716, 2.191], [2.792, 5.468, 5.37], [2.839, 6.035, 11.302], [1.154, 6.257, 8.385], [11.139, 11.169, 4.672], [1.102, 7.374, 1.086]], "Ba": [[1.639, 10.06, 7.083], [7.274, 0.885, 9.486], [6.739, 7.929, 2.529], [9.115, 2.759, 4.776], [0.096, 10.971, 10.535], [8.39, 0.29, 1.731], [3.565, 2.978, 0.804], [5.554, 8.48, 6.512], [2.714, 10.494, 3.055], [7.154, 4.899, 0.112], [0.267, 4.868, 2.837], [5.981, 3.929, 7.266]], "Hf": [[10.485, 3.192, 8.617], [7.175, 8.796, 10.385], [8.606, 6.187, 8.555]], "N": [[0.572, 8.286, 2.545], [2.34, 5.321, 7.277], [11.024, 6.724, 0.239], [5.448, 1.295, 5.762], [2.489, 7.903, 11.282], [2.364, 5.871, 1.665], [8.495, 0.142, 5.751], [4.363, 5.906, 4.424], [10.876, 6.941, 5.365], [1.656, 5.327, 10.024], [1.898, 3.861, 4.989], [9.166, 8.272, 9.465], [8.652, 6.096, 6.56], [0.374, 11.269, 1.728], [0.067, 1.416, 4.043], [10.517, 2.422, 1.559], [10.781, 5.63, 8.515], [4.333, 5.396, 10.368], [0.981, 2.679, 8.217], [9.047, 8.895, 6.564]], "O": [[4.791, 3.182, 3.012], [9.471, 10.864, 8.37], [7.002, 1.293, 3.608], [2.955, 1.047, 4.742], [5.339, 8.136, 11.129], [8.039, 7.457, 0.267], [11.052, 0.071, 6.424], [6.672, 6.808, 9.094], [1.747, 2.248, 2.372], [6.44, 5.496, 2.347], [3.695, 10.504, 0.481], [7.181, 9.642, 8.466], [9.971, 9.448, 0.742], [3.968, 10.354, 5.839], [0.807, 9.741, 4.771], [7.352, 10.46, 11.29], [10.318, 4.059, 10.72], [6.8, 9.992, 4.525], [10.209, 1.713, 10.163], [2.644, 10.157, 9.549], [2.574, 1.118, 10.323], [3.841, 3.165, 8.738], [9.863, 10.278, 3.681], [4.988, 0.191, 9.847], [3.119, 0.853, 7.368], [2.057, 6.931, 4.468], [10.864, 3.945, 6.425], [8.226, 4.279, 8.847], [6.526, 3.823, 4.817], [4.052, 7.863, 8.668], [1.253, 7.981, 8.539], [9.324, 1.917, 7.523], [4.033, 8.242, 2.341], [8.5, 7.976, 4.319], [8.204, 2.528, 0.176]], "Si": [[9.247, 7.452, 5.661], [9.572, 0.387, 6.995], [0.242, 1.411, 2.302], [9.826, 2.655, 0.05], [8.805, 9.34, 8.168], [3.576, 11.213, 10.405], [3.933, 0.551, 5.984]]}}, "structure_relaxed_by_dft": {"cubic_cell_side_angstrom": 11.414, "positions_angstrom": {"Al": [[1.773, 2.241, 4.209], [0.606, 7.962, 4.336], [6.806, 0.241, 5.042], [10.486, 5.599, 6.598], [3.904, 8.716, 0.636], [3.102, 4.718, 9.012], [8.543, 9.754, 4.922], [5.532, 4.78, 3.615], [1.268, 3.735, 6.704], [5.723, 2.346, 4.2], [9.697, 7.903, 11.3], [2.595, 8.394, 9.519], [3.292, 6.725, 3.089], [2.62, 1.909, 8.662], [11.287, 5.473, 10.411], [5.021, 6.916, 9.736], [10.913, 9.692, 2.194], [2.792, 5.468, 5.373], [2.831, 6.031, 11.288], [1.144, 6.251, 8.371], [11.115, 11.155, 4.665], [1.09, 7.36, 1.086]], "Ba": [[1.642, 10.053, 7.074], [7.302, 0.897, 9.468], [6.741, 7.948, 2.502], [9.104, 2.766, 4.766], [0.125, 10.937, 10.531], [8.385, 0.287, 1.727], [3.531, 3.009, 0.799], [5.552, 8.461, 6.486], [2.715, 10.458, 3.07], [7.088, 4.87, 0.091], [0.255, 4.88, 2.857], [5.984, 3.922, 7.255]], "Hf": [[10.488, 3.185, 8.607], [7.148, 8.778, 10.355], [8.586, 6.183, 8.543]], "N": [[0.566, 8.264, 2.546], [2.332, 5.315, 7.268], [10.995, 6.706, 0.241], [5.441, 1.297, 5.739], [2.472, 7.897, 11.269], [2.353, 5.859, 1.666], [8.479, 0.131, 5.747], [4.363, 5.905, 4.435], [10.857, 6.908, 5.358], [1.654, 5.329, 10.006], [1.904, 3.86, 4.984], [9.15, 8.243, 9.444], [8.635, 6.058, 6.541], [0.368, 11.244, 1.733], [0.055, 1.423, 4.034], [10.494, 2.427, 1.554], [10.754, 5.609, 8.506], [4.327, 5.384, 10.36], [0.995, 2.671, 8.218], [9.015, 8.861, 6.547]], "O": [[4.8, 3.198, 2.991], [9.472, 10.834, 8.357], [7.008, 1.302, 3.602], [2.936, 1.046, 4.742], [5.314, 8.13, 11.097], [8.012, 7.415, 0.241], [11.041, 0.089, 6.415], [6.647, 6.813, 9.055], [1.736, 2.25, 2.367], [6.439, 5.515, 2.343], [3.711, 10.494, 0.491], [7.175, 9.635, 8.45], [9.943, 9.422, 0.746], [3.964, 10.33, 5.812], [0.793, 9.72, 4.771], [7.344, 10.434, 11.275], [10.303, 4.041, 10.683], [6.793, 9.978, 4.49], [10.201, 1.688, 10.149], [2.667, 10.147, 9.536], [2.572, 1.123, 10.325], [3.844, 3.169, 8.727], [9.845, 10.256, 3.676], [4.993, 0.237, 9.838], [3.133, 0.844, 7.366], [2.051, 6.92, 4.465], [10.861, 3.919, 6.435], [8.175, 4.287, 8.858], [6.531, 3.825, 4.804], [4.027, 7.838, 8.64], [1.227, 7.977, 8.531], [9.306, 1.917, 7.52], [4.026, 8.22, 2.336], [8.497, 7.947, 4.297], [8.18, 2.516, 0.155]], "Si": [[9.23, 7.418, 5.647], [9.56, 0.39, 6.986], [0.235, 1.409, 2.296], [9.81, 2.645, 0.044], [8.795, 9.314, 8.149], [3.59, 11.21, 10.4], [3.932, 0.55, 5.97]]}}, "run_times": ["melt and quench on the learned potential PET-MAD-S 1.6 (with VASP's single points, to correct its pressure), 6 runs (99 to 101 atoms): 6,414 to 12,144 s each on 4 vCPUs (AMD EPYC).", "r²SCAN+rVV10 relaxation in VASP, 6 runs (99 to 101 atoms): 313 to 875 s each on 16 vCPUs (AMD EPYC, Intel Xeon).", "r²SCAN response to a field in VASP, 4 runs (99 to 101 atoms): 806 to 2,356 s each on 16 vCPUs (AMD EPYC, Intel Xeon).", "r²SCAN+rVV10 force constants in VASP, 4 runs (99 to 101 atoms): 555 to 814 s each on 16 vCPUs (AMD EPYC).", "r²SCAN+rVV10 elastic constants in VASP, 6 runs (99 to 101 atoms): 643 to 1,382 s each on 16 vCPUs (AMD EPYC, Intel Xeon).", "HSE06 levels in VASP, 4 runs (99 to 101 atoms): 164 to 234 s each on 16 vCPUs (AMD EPYC).", "r²SCAN optical spectrum in VASP, 4 runs (99 to 101 atoms): 566 to 865 s each on 16 vCPUs (AMD EPYC, Intel Xeon)."]}